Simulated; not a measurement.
{"formula": "Cs2CeCl5", "space_group": "Pnma", "property": "magnetic ground state among collinear orders", "method": {"name": "r²SCAN+U (U = 1 eV on Ce)", "program": "dft", "known_error": "On oxides and halides of Ce and uranium we have tested it on only two measured magnets, which are too few to give its error."}, "notes": ["The moments are spins alone, and a site's is that within a sphere whose radius is about 0.4 of its atom's shortest bond.", "The electrons with a U may settle in several states, and this is the lowest that a search found in this cell. The moment on Ce is the spin alone, without the orbital moment, which opposes the spin and is usually larger.", "In our tests on UO₂, CeO₂ and CeF₃, the gap in r²SCAN+U was about 1 to 3 eV too narrow (against the measured gaps in Chen and Kaltsoyannis, J. Phys. Chem. C 126, 11426, 2022; Lukens et al., Chemical Science, 2023; and Itoh et al., Journal of Luminescence, 2009)."], "caution": "Some of these results are doubtful; see the notes after them.", "structure": {"cell": {"a": 13.768, "b": 9.216, "c": 8.594}, "sites": [["Cs", "8d", 0.1689, 0.0081, 0.0642], ["Ce", "4c", 0.0038, 0.25, 0.564], ["Cl", "4c", 0.0137, 0.25, 0.8915], ["Cl", "4c", 0.1755, 0.25, 0.395], ["Cl", "4c", 0.3082, 0.25, 0.8554], ["Cl", "8d", 0.0653, 0.5427, 0.6608]], "relaxed_in": "r²SCAN+U (U = 1 eV on Ce)", "starting_structure": "a calculated one from the Alexandria database"}, "values": {"magnetic_order": "ferromagnetic", "kind_of_order_is_decided_in_this_method": false, "net_moment_μB_per_formula_unit": 1.0, "magnetisation_T": 0.043, "site_moments_μB": {"Ce": 0.99}}, "ground_state": {"method": "r²SCAN+U", "program": "dft", "energy_above_hull_meV_per_atom": 0}, "notes_on_the_results": {"notes": ["The lowest orders that were compared lie within 1 meV per magnetic atom of each other, so in this method the crystal would order only below about 10 K, if at all, unless other pairs of spins couple more strongly.", "The magnetic order is undecided, since the lowest states are too close to rank with confidence. One of them has opposed spins and no net moment, and the values are for another.", "This is the lowest state found from ten collinear starts. With the full k-points, and relaxed only where that promised a gain, the best other state, in which the share of Ce–Ce pairs that are opposed is all at 4.74 Å and none at 7.59 Å, lies within 0.1 meV per Ce of it."]}}